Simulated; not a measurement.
{"formula": "Na2InAcI6", "space_group": "R3", "property": "orbital make-up of the electronic states", "method": {"name": "r²SCAN+rVV10, with Löwdin's projections of the states", "program": "our DFT code", "known_error": "In our tests on 61 crystals, our DFT code and VASP agreed within 0.05 eV on a centre and 1 point on a share nine times in ten, but another choice of orbitals often changes a share by 10 to 60% of itself, and typically moves a centre by 0.1 eV, or by 0.3 for an early metal's d and 0.7 for a metal's p."}, "notes": ["Our DFT code projects the states on free atoms' orbitals, made orthogonal by Löwdin's method, and our own script averages over energy, so counts and shares are approximate.", "A shell's centre is the mean energy of the middle 80% of its filled states, over all its element's atoms, and its marks are the means around their 10% and 90% points. Its count includes its share of the bonds, so a formally empty shell has one too.", "Energies are from the valence-band top, and states are counted down to −12 eV, or −17 for In 5s, In 5p, Ac 6d and I 5p. A shell may have gaps between its marks, so its centre is a mean and needn't be a level. Weight in a distant band can pull a mark far out, and the centre too.", "The shares of the highest filled and the lowest empty state are means over any states that are degenerate with them. Those within 0.3 eV can differ, since a flatter band nearby can outweigh that state.", "The rest of the states lies in shells that aren't named, such as most elements' outer s, or in no orbital, as between the atoms. Most metals' empty p shells aren't projected on, so their neighbours' counts and shares take in part of that weight.", "The d shell of Ac is wide enough to take in part of the neighbours' states, so its weight in the filled states can be too high.", "The f shell of Ac is empty in the free atom, so its count is mixed in from other states, and its weight in the filled states depends much on the projection.", "These states are calculated without spin–orbit coupling, which would split I 5p and In 5p.", "The remaining notes are on the crystal's structure and ground state.", "The gap of a halide in r²SCAN+rVV10 is typically 25 to 35% too narrow, by our tests.", "With spin–orbit coupling a gap in r²SCAN+rVV10 is usually too narrow, so it needn't be nearer the real one than the gap without."], "values": {"filled_shells": {"In 5s": {"electrons_per_atom": 2.0, "centre_eV": -2.51, "lower_mark_eV": -4.1, "upper_mark_eV": -0.1}, "In 5p": {"electrons_per_atom": 0.9, "centre_eV": null, "lower_mark_eV": null, "upper_mark_eV": -1.5}, "Ac 6d": {"electrons_per_atom": 1.7, "centre_eV": null, "lower_mark_eV": null, "upper_mark_eV": -1.4}, "Ac 5f": {"electrons_per_atom": 0.5, "centre_eV": -2.41, "lower_mark_eV": -10.3, "upper_mark_eV": -1.0}, "I 5p": {"electrons_per_atom": 5.4, "centre_eV": -1.86, "lower_mark_eV": -2.9, "upper_mark_eV": -1.1}}, "shares_within_0.3_eV_of_the_valence_band_top_percent": {"I 5p": 56, "In 5s": 36, "Ac 6d": 3, "Ac 5f": 1, "the rest": 2}, "shares_within_0.3_eV_of_the_conduction_band_bottom_percent": {"Ac 6d": 60, "In 5p": 23, "I 5p": 6, "the rest": 10}, "shares_of_the_highest_filled_state_percent": {"I 5p": 55, "In 5s": 37, "Ac 6d": 3, "Ac 5f": 2, "the rest": 3}, "shares_of_the_lowest_empty_state_percent": {"Ac 6d": 63, "In 5p": 23, "I 5p": 3, "the rest": 10}}, "structure": {"cell": {"a": 8.16, "c": 22.147}, "sites": [["Na", "3a", 0, 0, 0], ["Na", "3a", 0, 0, 0.4918], ["In", "3a", 0, 0, 0.1932], ["Ac", "3a", 0, 0, 0.6819], ["I", "9b", 0.0121, 0.3233, 0.0863], ["I", "9b", 0.0072, 0.6207, 0.2524]], "relaxed_in": "r²SCAN+rVV10", "starting_structure": "a calculated one from the Alexandria database"}, "ground_state": {"method": "r²SCAN+rVV10", "program": "our DFT code", "energy_above_hull_meV_per_atom": 71, "magnetic_order": "none"}, "notes_on_the_results": {"notes": ["Part of In 5p lies far down, among the s bands, which pull its lower mark down to −11.9 eV, and can pull its centre too, which comes out at −3.58 eV, so neither is given as a value.", "Part of Ac 6d lies far down, among the s bands, which pull its lower mark down to −12.0 eV, and can pull its centre too, which comes out at −3.42 eV, so neither is given as a value."]}, "run_times": {"this_property": ["Our DFT code, r²SCAN+rVV10 single point with density of states (10 atoms, 4×4×4 k-mesh, 9×9×9 k-mesh for the density of states): 2.8 min on 16 vCPUs (Intel Xeon)."]}}